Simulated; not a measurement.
{"formula": "BaAl2(P2O7)2", "space_group": "P-1", "property": "shifts of the vibrations at Γ with pressure", "method": {"name": "harmonic modes at Γ, from force constants by perturbation theory in r²SCAN, in cells with 2% less and more volume, with the shape and atoms relaxed", "program": "The DFT code, with our own scripts for the modes and their slopes", "known_error": "In our tests on 14 insulators without moments, half of 62 measured slopes, all under 10 cm⁻¹ per GPa, were met within 0.4, and nine in ten within 1.1."}, "notes": ["A Grüneisen parameter is −d ln ν/d ln V, and a slope is that times the frequency over the bulk modulus, both at zero pressure and 0 K.", "In our tests, two codes' Grüneisen parameters differed by up to 0.15 for lines above 170 cm⁻¹, and mostly by up to 0.4 for those from 90 to 150, and none under 90 was compared. For a line near 90 cm⁻¹ that pressure softens fast, they were −5.9 and −4.4.", "Polar modes are taken at their transverse frequencies.", "The cell's angles change too, so the axes' changes needn't add up to the volume's.", "The remaining notes are on the crystal's structure and ground state.", "The gap in r²SCAN is typically 20 to 30% too narrow, by our tests."], "structure": {"cell": {"a": 6.041, "b": 6.088, "c": 7.778, "alpha": 96.59, "beta": 102.3, "gamma": 104.67}, "sites": [["Ba", "1a", 0, 0, 0], ["Al", "2i", 0.3775, 0.6907, 0.2293], ["P", "2i", 0.1808, 0.4648, 0.8073], ["P", "2i", 0.4881, 0.2444, 0.3372], ["O", "2i", 0.0747, 0.6762, 0.2627], ["O", "2i", 0.2259, 0.6382, 0.9772], ["O", "2i", 0.2464, 0.6144, 0.6593], ["O", "2i", 0.3238, 0.3692, 0.2371], ["O", "2i", 0.3328, 0.3001, 0.8288], ["O", "2i", 0.4293, 0.0077, 0.2225], ["O", "2i", 0.4789, 0.2409, 0.5271]], "relaxed_in": "r²SCAN", "starting_structure": "a guess, made by putting other elements into another crystal's structure, and relaxing or resizing it with learned potentials"}, "values": {"highest_mode_slope_cm-1_per_GPa": 3.0, "highest_mode_gruneisen_parameter": 0.16, "least_gruneisen_parameter_of_modes_from_50_cm-1": 0.16, "modes": [{"frequency_cm-1": 63, "symmetry": "Au", "allowed_in": "infrared", "gruneisen_parameter": 4.5, "slope_cm-1_per_GPa": 4.2, "kinetic_energy_and_motion": "Ba 74%"}, {"frequency_cm-1": 113, "symmetry": "Au", "allowed_in": "infrared", "gruneisen_parameter": 3.4, "slope_cm-1_per_GPa": 5.6, "kinetic_energy_and_motion": "Ba 74%, O 17%"}, {"frequency_cm-1": 121, "symmetry": "Ag", "allowed_in": "Raman", "gruneisen_parameter": 0.4, "slope_cm-1_per_GPa": 0.7, "kinetic_energy_and_motion": "O 68%, P 19%"}, {"frequency_cm-1": 135, "symmetry": "Au", "allowed_in": "infrared", "gruneisen_parameter": 1.8, "slope_cm-1_per_GPa": 3.5, "kinetic_energy_and_motion": "Ba 69%, O 19%"}, {"frequency_cm-1": 138, "symmetry": "Ag", "allowed_in": "Raman", "gruneisen_parameter": 2.1, "slope_cm-1_per_GPa": 4.3, "kinetic_energy_and_motion": "O 70%, P 20%"}, {"frequency_cm-1": 165, "symmetry": "Ag", "allowed_in": "Raman", "gruneisen_parameter": 1.8, "slope_cm-1_per_GPa": 4.4, "kinetic_energy_and_motion": "O 81%; turns P₂O₇ groups"}, {"frequency_cm-1": 198, "symmetry": "Ag", "allowed_in": "Raman", "gruneisen_parameter": 0.89, "slope_cm-1_per_GPa": 2.6, "kinetic_energy_and_motion": "O 80%, P 19%"}, {"frequency_cm-1": 199, "symmetry": "Ag", "allowed_in": "Raman", "gruneisen_parameter": 0.93, "slope_cm-1_per_GPa": 2.8, "kinetic_energy_and_motion": "O 83%"}, {"frequency_cm-1": 200, "symmetry": "Au", "allowed_in": "infrared", "gruneisen_parameter": 1.54, "slope_cm-1_per_GPa": 4.6, "kinetic_energy_and_motion": "O 92%"}, {"frequency_cm-1": 218, "symmetry": "Au", "allowed_in": "infrared", "gruneisen_parameter": 0.96, "slope_cm-1_per_GPa": 3.1, "kinetic_energy_and_motion": "O 80%; turns P₂O₇ groups"}, {"frequency_cm-1": 226, "symmetry": "Ag", "allowed_in": "Raman", "gruneisen_parameter": 1.58, "slope_cm-1_per_GPa": 5.3, "kinetic_energy_and_motion": "O 82%, P 16%; turns P₂O₇ groups"}, {"frequency_cm-1": 248, "symmetry": "Au", "allowed_in": "infrared", "gruneisen_parameter": 0.59, "slope_cm-1_per_GPa": 2.2, "kinetic_energy_and_motion": "O 80%, P 17%; turns P₂O₇ groups"}, {"frequency_cm-1": 258, "symmetry": "Ag", "allowed_in": "Raman", "gruneisen_parameter": 0.67, "slope_cm-1_per_GPa": 2.6, "kinetic_energy_and_motion": "O 54%, P 28%, Al 17%"}, {"frequency_cm-1": 265, "symmetry": "Au", "allowed_in": "infrared", "gruneisen_parameter": 0.28, "slope_cm-1_per_GPa": 1.1, "kinetic_energy_and_motion": "O 75%, P 20%; bends P₂O₇ groups"}, {"frequency_cm-1": 289, "symmetry": "Au", "allowed_in": "infrared", "gruneisen_parameter": 0.56, "slope_cm-1_per_GPa": 2.4, "kinetic_energy_and_motion": "O 94%; bends P₂O₇ groups"}, {"frequency_cm-1": 294, "symmetry": "Ag", "allowed_in": "Raman", "gruneisen_parameter": 0.51, "slope_cm-1_per_GPa": 2.2, "kinetic_energy_and_motion": "O 70%; bends P₂O₇ groups"}, {"frequency_cm-1": 306, "symmetry": "Ag", "allowed_in": "Raman", "gruneisen_parameter": 0.57, "slope_cm-1_per_GPa": 2.6, "kinetic_energy_and_motion": "O 65%, P 18%, Al 17%"}, {"frequency_cm-1": 310, "symmetry": "Au", "allowed_in": "infrared", "gruneisen_parameter": 0.24, "slope_cm-1_per_GPa": 1.1, "kinetic_energy_and_motion": "O 79%; bends P₂O₇ groups"}, {"frequency_cm-1": 328, "symmetry": "Au", "allowed_in": "infrared", "gruneisen_parameter": 0.34, "slope_cm-1_per_GPa": 1.6, "kinetic_energy_and_motion": "O 87%; bends P₂O₇ groups"}, {"frequency_cm-1": 340, "symmetry": "Ag", "allowed_in": "Raman", "gruneisen_parameter": 0.43, "slope_cm-1_per_GPa": 2.1, "kinetic_energy_and_motion": "O 65%, Al 27%; bends P₂O₇ groups"}, {"frequency_cm-1": 353, "symmetry": "Ag", "allowed_in": "Raman", "gruneisen_parameter": 0.43, "slope_cm-1_per_GPa": 2.2, "kinetic_energy_and_motion": "O 59%, Al 21%, P 20%; bends P₂O₇ groups"}, {"frequency_cm-1": 362, "symmetry": "Au", "allowed_in": "infrared", "gruneisen_parameter": 0.72, "slope_cm-1_per_GPa": 3.9, "kinetic_energy_and_motion": "O 91%; bends P₂O₇ groups"}, {"frequency_cm-1": 362, "symmetry": "Ag", "allowed_in": "Raman", "gruneisen_parameter": 0.5, "slope_cm-1_per_GPa": 2.7, "kinetic_energy_and_motion": "O 82%; bends P₂O₇ groups"}, {"frequency_cm-1": 371, "symmetry": "Au", "allowed_in": "infrared", "gruneisen_parameter": 0.45, "slope_cm-1_per_GPa": 2.5, "kinetic_energy_and_motion": "O 69%, Al 23%; bends P₂O₇ groups"}, {"frequency_cm-1": 394, "symmetry": "Ag", "allowed_in": "Raman", "gruneisen_parameter": 0.66, "slope_cm-1_per_GPa": 3.9, "kinetic_energy_and_motion": "O 58%, Al 34%; bends P₂O₇ groups"}, {"frequency_cm-1": 400, "symmetry": "Au", "allowed_in": "infrared", "gruneisen_parameter": 0.61, "slope_cm-1_per_GPa": 3.6, "kinetic_energy_and_motion": "Al 58%, O 33%"}, {"frequency_cm-1": 421, "symmetry": "Au", "allowed_in": "infrared", "gruneisen_parameter": 0.9, "slope_cm-1_per_GPa": 5.7, "kinetic_energy_and_motion": "O 54%, Al 42%"}, {"frequency_cm-1": 437, "symmetry": "Au", "allowed_in": "infrared", "gruneisen_parameter": 0.72, "slope_cm-1_per_GPa": 4.6, "kinetic_energy_and_motion": "O 86%; bends P₂O₇ groups"}, {"frequency_cm-1": 448, "symmetry": "Ag", "allowed_in": "Raman", "gruneisen_parameter": 1.03, "slope_cm-1_per_GPa": 6.9, "kinetic_energy_and_motion": "O 62%, Al 33%; stretches Al–O"}, {"frequency_cm-1": 453, "symmetry": "Au", "allowed_in": "infrared", "gruneisen_parameter": 0.73, "slope_cm-1_per_GPa": 4.9, "kinetic_energy_and_motion": "O 76%, Al 20%; bends P₂O₇ groups"}, {"frequency_cm-1": 460, "symmetry": "Ag", "allowed_in": "Raman", "gruneisen_parameter": 0.39, "slope_cm-1_per_GPa": 2.7, "kinetic_energy_and_motion": "O 83%; bends P₂O₇ groups"}, {"frequency_cm-1": 466, "symmetry": "Ag", "allowed_in": "Raman", "gruneisen_parameter": 0.66, "slope_cm-1_per_GPa": 4.6, "kinetic_energy_and_motion": "O 82%; bends P₂O₇ groups"}, {"frequency_cm-1": 512, "symmetry": "Au", "allowed_in": "infrared", "gruneisen_parameter": 0.35, "slope_cm-1_per_GPa": 2.7, "kinetic_energy_and_motion": "O 50%, P 32%, Al 17%; bends P₂O₇ groups"}, {"frequency_cm-1": 539, "symmetry": "Au", "allowed_in": "infrared", "gruneisen_parameter": 0.89, "slope_cm-1_per_GPa": 7.1, "kinetic_energy_and_motion": "O 65%, Al 21%; bends P₂O₇ groups"}, {"frequency_cm-1": 544, "symmetry": "Ag", "allowed_in": "Raman", "gruneisen_parameter": 0.84, "slope_cm-1_per_GPa": 6.8, "kinetic_energy_and_motion": "O 68%, Al 22%; bends P₂O₇ groups"}, {"frequency_cm-1": 550, "symmetry": "Ag", "allowed_in": "Raman", "gruneisen_parameter": 0.35, "slope_cm-1_per_GPa": 2.8, "kinetic_energy_and_motion": "O 68%, P 20%; bends P₂O₇ groups"}, {"frequency_cm-1": 567, "symmetry": "Au", "allowed_in": "infrared", "gruneisen_parameter": 0.44, "slope_cm-1_per_GPa": 3.7, "kinetic_energy_and_motion": "O 59%, P 28%; bends P₂O₇ groups"}, {"frequency_cm-1": 574, "symmetry": "Ag", "allowed_in": "Raman", "gruneisen_parameter": 0.35, "slope_cm-1_per_GPa": 3.0, "kinetic_energy_and_motion": "O 63%, P 30%; bends P₂O₇ groups"}, {"frequency_cm-1": 585, "symmetry": "Ag", "allowed_in": "Raman", "gruneisen_parameter": 0.46, "slope_cm-1_per_GPa": 4.0, "kinetic_energy_and_motion": "O 71%, P 23%; bends P₂O₇ groups"}, {"frequency_cm-1": 593, "symmetry": "Au", "allowed_in": "infrared", "gruneisen_parameter": 0.37, "slope_cm-1_per_GPa": 3.2, "kinetic_energy_and_motion": "O 66%, P 30%; bends P₂O₇ groups"}, {"frequency_cm-1": 610, "symmetry": "Au", "allowed_in": "infrared", "gruneisen_parameter": 0.18, "slope_cm-1_per_GPa": 1.6, "kinetic_energy_and_motion": "O 70%, P 23%; bends P₂O₇ groups"}, {"frequency_cm-1": 629, "symmetry": "Ag", "allowed_in": "Raman", "gruneisen_parameter": 0.21, "slope_cm-1_per_GPa": 2.0, "kinetic_energy_and_motion": "O 76%; bends P₂O₇ groups"}, {"frequency_cm-1": 643, "symmetry": "Au", "allowed_in": "infrared", "gruneisen_parameter": 0.41, "slope_cm-1_per_GPa": 3.9, "kinetic_energy_and_motion": "O 69%, P 24%; bends P₂O₇ groups"}, {"frequency_cm-1": 650, "symmetry": "Ag", "allowed_in": "Raman", "gruneisen_parameter": 0.43, "slope_cm-1_per_GPa": 4.1, "kinetic_energy_and_motion": "O 65%, P 24%; bends P₂O₇ groups"}, {"frequency_cm-1": 777, "symmetry": "Au", "allowed_in": "infrared", "gruneisen_parameter": 0.42, "slope_cm-1_per_GPa": 4.9, "kinetic_energy_and_motion": "O 51%, P 49%; stretches P–O symmetrically"}, {"frequency_cm-1": 792, "symmetry": "Ag", "allowed_in": "Raman", "gruneisen_parameter": 0.49, "slope_cm-1_per_GPa": 5.8, "kinetic_energy_and_motion": "O 53%, P 47%; stretches P–O symmetrically"}, {"frequency_cm-1": 935, "symmetry": "Ag", "allowed_in": "Raman", "gruneisen_parameter": 0.3, "slope_cm-1_per_GPa": 4.2, "kinetic_energy_and_motion": "O 76%, P 23%; stretches P–O antisymmetrically"}, {"frequency_cm-1": 936, "symmetry": "Au", "allowed_in": "infrared", "gruneisen_parameter": 0.31, "slope_cm-1_per_GPa": 4.3, "kinetic_energy_and_motion": "O 77%, P 23%; stretches P–O antisymmetrically"}, {"frequency_cm-1": 1026, "symmetry": "Au", "allowed_in": "infrared", "gruneisen_parameter": 0.21, "slope_cm-1_per_GPa": 3.1, "kinetic_energy_and_motion": "O 92%; stretches P–O"}, {"frequency_cm-1": 1029, "symmetry": "Ag", "allowed_in": "Raman", "gruneisen_parameter": 0.17, "slope_cm-1_per_GPa": 2.6, "kinetic_energy_and_motion": "O 95%; stretches P–O"}, {"frequency_cm-1": 1053, "symmetry": "Au", "allowed_in": "infrared", "gruneisen_parameter": 0.24, "slope_cm-1_per_GPa": 3.7, "kinetic_energy_and_motion": "O 76%, P 24%; stretches P–O"}, {"frequency_cm-1": 1067, "symmetry": "Ag", "allowed_in": "Raman", "gruneisen_parameter": 0.26, "slope_cm-1_per_GPa": 4.1, "kinetic_energy_and_motion": "O 66%, P 33%; stretches P–O"}, {"frequency_cm-1": 1094, "symmetry": "Au", "allowed_in": "infrared", "gruneisen_parameter": 0.25, "slope_cm-1_per_GPa": 4.1, "kinetic_energy_and_motion": "O 65%, P 35%; stretches P–O antisymmetrically"}, {"frequency_cm-1": 1102, "symmetry": "Ag", "allowed_in": "Raman", "gruneisen_parameter": 0.24, "slope_cm-1_per_GPa": 3.9, "kinetic_energy_and_motion": "O 59%, P 41%; stretches P–O antisymmetrically"}, {"frequency_cm-1": 1128, "symmetry": "Au", "allowed_in": "infrared", "gruneisen_parameter": 0.16, "slope_cm-1_per_GPa": 2.7, "kinetic_energy_and_motion": "O 61%, P 39%; stretches P–O antisymmetrically"}, {"frequency_cm-1": 1131, "symmetry": "Ag", "allowed_in": "Raman", "gruneisen_parameter": 0.31, "slope_cm-1_per_GPa": 5.2, "kinetic_energy_and_motion": "O 72%, P 28%; stretches P–O"}, {"frequency_cm-1": 1149, "symmetry": "Ag", "allowed_in": "Raman", "gruneisen_parameter": 0.22, "slope_cm-1_per_GPa": 3.8, "kinetic_energy_and_motion": "O 62%, P 38%; stretches P–O antisymmetrically"}, {"frequency_cm-1": 1171, "symmetry": "Au", "allowed_in": "infrared", "gruneisen_parameter": 0.27, "slope_cm-1_per_GPa": 4.6, "kinetic_energy_and_motion": "O 63%, P 36%; stretches P–O antisymmetrically"}, {"frequency_cm-1": 1216, "symmetry": "Ag", "allowed_in": "Raman", "gruneisen_parameter": 0.24, "slope_cm-1_per_GPa": 4.3, "kinetic_energy_and_motion": "O 61%, P 39%; stretches P–O antisymmetrically"}, {"frequency_cm-1": 1263, "symmetry": "Au", "allowed_in": "infrared", "gruneisen_parameter": 0.16, "slope_cm-1_per_GPa": 3.0, "kinetic_energy_and_motion": "O 64%, P 36%; stretches P–O antisymmetrically"}], "bulk_modulus_GPa": 67, "percent_change_of_axes_for_1_percent_of_volume": {"a": 0.26, "b": 0.22, "c": 0.47}}, "ground_state": {"method": "r²SCAN", "program": "dft", "energy_above_hull_meV_per_atom": 0, "magnetic_order": "none"}, "notes_on_the_results": {"notes": ["A separate calculation of its harmonic spectrum, by frozen waves, found no imaginary mode at its own wavevectors."]}, "run_times": {"this_property": ["r²SCAN relaxation in a fixed cell, 9 runs (21 atoms, 144 k-points): from 23 s (1 step) to 60 s (5 steps) on 16 vCPUs (AMD EPYC), summing to 5.1 min.", "r²SCAN DFPT Γ-point phonons with their ground state, 3 runs (21 atoms, 45 k-points): 41 to 56 s each on 16 vCPUs (Intel Xeon), summing to 2.5 min.", "Together these used 2.0 vCPU-hours."]}}